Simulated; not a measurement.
{"formula": "LaPdAuAl2", "space_group": "P4/nmm", "property": "relaxed structure and formation energy", "method": {"name": "r²SCAN", "program": "our DFT code", "known_error": "On alloys and other crystals with few anions or none in our tests, it missed measured formation enthalpies by 0.05 eV per atom and volumes by 1.5% on average. Its competing phases and elements may have used one too. Put on one zero, their energies agreed within 0.13 meV per atom in nine of ten, but about one magnetic run in fifty ended in another state."}, "notes": ["A learned potential took the relaxation's first steps, and DFT finished it. No distortion of lower symmetry was looked for, except any that an order of spins or orbitals brings, so the crystal may be unstable against one.", "The values with spin–orbit coupling rest on a further run, with no atom moved. All the others leave it out. In our tests on six compounds, our DFT code and VASP differed by 0.01 eV per atom on average in the coupling's effect on the formation energy.", "The hull is built from a list of measured and predicted phases of these elements, in the same method. Most of those were relaxed by a learned potential and then loosely by DFT, which in a few left the potential's cell as it was.", "In our tests the cohesive energies of 22 transition metals missed by 0.4 eV per atom on average, and a compound carries its elements' errors in proportion.", "The states at the Fermi level are averaged over about 0.1 eV.", "A label such as Al1 counts that element's sites, in the structure's order.", "The formation energy is relative to double hcp La, fcc Pd (ferromagnetic in r²SCAN, unlike the real metal; the moments lower that metal by about 10 meV per Pd atom), fcc Au and fcc Al.", "Our list of phases has no other structure of this formula, so none was compared."], "structure": {"origin_choice": 2, "cell": {"a": 4.426, "c": 10.33}, "sites": [["La", "2c", 0.25, 0.25, 0.2475], ["Pd", "2a", 0.75, 0.25, 0], ["Au", "2c", 0.25, 0.25, 0.6349], ["Al", "2b", 0.75, 0.25, 0.5], ["Al", "2c", 0.25, 0.25, 0.8843]], "relaxed_in": "r²SCAN", "before_relaxation": {"source": "a calculated one from the Open Quantum Materials Database", "space_group": "P4/nmm", "origin_choice": 2, "cell": {"a": 4.448, "c": 10.364}, "sites": [["La", "2c", 0.25, 0.25, 0.2473], ["Pd", "2a", 0.75, 0.25, 0], ["Au", "2c", 0.25, 0.25, 0.6353], ["Al", "2b", 0.75, 0.25, 0.5], ["Al", "2c", 0.25, 0.25, 0.883]]}}, "values": {"formation_energy_eV_per_atom": -0.878, "energy_above_hull_meV_per_atom": 0, "cohesive_energy_eV_per_atom": 4.61, "band_gap_eV": 0.0, "states_at_fermi_level_per_eV_per_atom": 0.55, "unenhanced_sommerfeld_coefficient_mJ_per_K2_per_mol_of_atoms": 1.3, "density_g_per_cm3": 8.15, "volume_Å3_per_atom": 20.23, "magnetic_order": "none", "formation_energy_with_spin_orbit_eV_per_atom": -0.899, "band_gap_with_spin_orbit_eV": 0.0, "states_at_fermi_level_with_spin_orbit_per_eV_per_atom": 0.55, "dimensions_of_bonding": 3, "is_polar": false, "nearest_neighbours_Å": {"Pd–Al": 2.52, "Au–Al": 2.58, "La–Au": 3.36}, "neighbours": {"La": "4 Au at 3.36 Å, 4 Pd at 3.38 Å and 8 Al (4 at 3.41 and 4 at 3.42 Å)", "Pd": "4 Al at 2.52 Å, 4 Pd at 3.13 Å and 4 La at 3.38 Å", "Au": "5 Al (1 at 2.58 and 4 at 2.61 Å) and 4 La at 3.36 Å", "Al1": "4 Au at 2.61 Å, 4 Al at 3.13 Å and 4 La at 3.42 Å [distorted cuboctahedron]", "Al2": "4 Pd at 2.52 Å, 1 Au at 2.58 Å and 4 La at 3.41 Å"}, "lowest_mixture_of_other_formulas": [{"formula": "La2PdAu3Al4", "space_group": "P-4m2", "share_of_atoms": 0.5, "formation_energy_eV_per_atom": -0.854, "structure_is_from": "Alexandria"}, {"formula": "LaPd2Al3", "space_group": "P6/mmm", "share_of_atoms": 0.3, "formation_energy_eV_per_atom": -0.877, "structure_is_from": "the Materials Project"}, {"formula": "PdAl", "space_group": "P2_13", "share_of_atoms": 0.1, "formation_energy_eV_per_atom": -0.926, "structure_is_from": "the Materials Project"}, {"formula": "LaAu", "space_group": "Cmcm", "share_of_atoms": 0.1, "formation_energy_eV_per_atom": -0.9, "structure_is_from": "the Materials Project"}], "energy_above_that_mixture_meV_per_atom": -5}, "notes_on_the_results": {"notes": ["The relaxed crystal is itself among the listed phases, one from OQMD.", "No lower state came from starting with parallel or opposed spins."]}, "run_times": {"relaxation_and_ground_state": ["The learned potential PET-MAD, first guess at the structure, which DFT may not use (10 atoms): 10 s on 4 vCPUs (Intel Xeon).", "Our DFT code, r²SCAN single point, 8 runs (10 atoms): from 7 s (196 k-points, light settings) to 31 s (192 k-points, spin-polarised, light settings) on 4 vCPUs (AMD EPYC), summing to 2.4 min.", "Our DFT code, r²SCAN single point, 4 runs (20 atoms, spin-polarised, light settings): from 12 s to 23 s (both of those: 96 k-points) on 16 vCPUs (AMD EPYC), summing to 62 s.", "Our DFT code, r²SCAN relaxation, 2 runs (10 atoms): 12 s (196 k-points, 7 steps) and 12 s (432 k-points, 4 steps) on 16 vCPUs (AMD EPYC).", "Our DFT code, r²SCAN single point with band energies (10 atoms, 256 k-points, bands at 115 k-points): 12 s on 16 vCPUs (AMD EPYC).", "Our DFT code, r²SCAN single point with density of states (10 atoms, 147 k-points, 1,176-point k-mesh for the density of states): 8 s on 16 vCPUs (AMD EPYC).", "Our DFT code, r²SCAN+SOC single point with density of states (10 atoms, 147 k-points, 1,176-point k-mesh for the density of states): 22 s on 16 vCPUs (AMD EPYC).", "Together these used 44 vCPU-minutes."]}}